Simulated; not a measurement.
{"formula": "BaInGaF6", "space_group": "P3m1", "property": "point defect", "of": {"defect": "La on Ba's site"}, "method": {"name": "r²SCAN supercell at one k-point, searched from several starting structures in PBEsol, corrected for its size, and set against HSE06's band edges", "program": "VASP 6.6.1, with our DFT code for the band edges and the permittivity, and pydefect 0.10.1 for the correction"}, "notes": ["Charges from +1 to −3 were calculated, in a supercell of 54 atoms whose images lie 9.9 Å apart. There, at one mean-value k-point, away from Γ, VASP relaxed 19 defect structures with PBEsol, and then, with r²SCAN, the best at each charge that the defect held. A relaxation stops, often at its first step in the second functional, once it is predicted to gain under 4 meV more in the first or 8 meV in the second, and that gain is counted. One that runs out of steps may have up to 50 meV left. The size correction (after Kumagai and Oba) uses a static permittivity of 19 to 29 by axis.", "This La has its usual valence at a charge of +1, so at −1 the last electrons may be trapped on the host's atoms beside it. Only the nearest neighbours are listed, so longer bonds may be left out.", "The remaining notes are on the crystal's structure and ground state.", "The gap of a halide in r²SCAN is typically 25 to 35% too narrow, by our tests."], "caution": "Some of these results are doubtful; see the notes after them.", "values": {"stable_charges": null, "transition_levels": null}, "structure": {"cell": {"a": 5.736, "c": 4.709}, "sites": [["Ba", "1a", 0, 0, 0], ["In", "1b", "1/3", "2/3", 0.4682], ["Ga", "1c", "2/3", "1/3", 0.6732], ["F", "3d", 0.5093, 0.4907, 0.9032], ["F", "3d", 0.8302, 0.1698, 0.4653]], "relaxed_in": "r²SCAN", "starting_structure": "a calculated one from the Alexandria database"}, "ground_state": {"method": "r²SCAN", "program": "our DFT code", "energy_above_hull_meV_per_atom": 43, "magnetic_order": "none"}, "notes_on_the_results": {"notes": ["The band edges are HSE06's, by our DFT code, 4.8 eV apart. Aligned by the mean electrostatic potential, HSE06's valence-band top lies 0.38 eV below r²SCAN's, and its conduction-band bottom 0.28 eV above r²SCAN's, whose gap is 4.15 eV with the supercell's settings. Unless it is said below, a deep level stays put while those edges move, so its depth changes by that edge's shift.", "The defect's levels aren't settled, since at a charge of −1, −2 and −3 the whole cell rearranged. Started from the same rearrangement, the perfect supercell gains nothing that matters in PBEsol, so the rearrangement is the defect's own, and reaches too far for this cell.", "The study goes on without counting those runs of the defect, so none of the numbers below is settled. That leaves no calculated state at a charge of −2 and −3, though one there may be stable. It may lie far lower, so any formation energy below may be far too high, and any charge beyond those that were calculated is a guess. As the Fermi level rises through the gap, the defect's charge goes from +1 to −1. (+1/−1) lies 2.84 eV above the valence-band top and 1.97 eV below the conduction-band bottom. It takes more than one electron at once (negative U), and there the charge 0 lies 0.76 eV higher. A missing state could only deepen the donor level.", "At a charge of +1, it has 9 F at 2.44 to 2.81 Å, where Ba had 12 F at 2.76 to 3.03 Å (of which 3 F are now 3.38 to 3.48 Å away), and lies 0.3 Å off the site. At a charge of −1, it has 8 F at 2.22 to 2.70 Å, where Ba had 12 F at 2.76 to 3.03 Å (of which 4 F are now 3.49 to 4.23 Å away), and lies 0.6 Å off the site, and one F atom has moved 1.6 Å towards the defect's site.", "Formation energy, not settled: 1.57 eV with the Fermi level in mid-gap (−0.84 eV at the valence-band top and 0.04 eV at the conduction-band bottom), under the conditions of growth that favour the defect most, with chemical potentials, counted from the elements at 0 K, of −6.79 eV for La and −5.57 eV for Ba, in equilibrium with elemental In, solid InF₂ from Alexandria, solid BaGaF₅ from the Materials Project, solid LaF₃ from the Materials Project and solid InGaF₆ from Alexandria. Where the energy is below zero, the defect would form until it had moved the Fermi level. These energies put the crystal 43 meV per atom above its competing phases of other formulas, so it is taken as level with them, which narrows the chemical potentials' range or fixes them.", "At a charge of −1, −2 and −3 at least one starting structure didn't settle, or rearranged the whole cell, and is left out. Where La has a partly filled d or f shell, its levels are less sure, since r²SCAN misplaces such a shell.", "These further numbers aren't settled. States at a charge of −1, −2 and −3 aren't counted, since the whole cell rearranged. If they are counted, then by r²SCAN's own states, at +1, 0, −1, −2 and −3, (+1/−1) lies 2.03 eV below the conduction-band bottom, (−1/−3) lies 1.98 eV below the conduction-band bottom and the uncounted state at a charge of −2 misses being stable by 1.01 eV."], "on_the_method": {"known_error": "Twenty donors' levels were 0.15 eV from measured ones on average, but the seven deeper than 0.1 eV were 0.4 off and the worst 1.4; formation energies were 0.5 eV off for Schottky and Frenkel pairs, nearly all in halides, and a like calculation of neutral oxygen vacancies was 0.8 eV off."}}, "run_times": {"this_property": ["Our DFT code, r²SCAN single point (9 atoms, 80 k-points): 8 s on 4 vCPUs (Intel Xeon).", "Our DFT code, HSE06 single point (9 atoms, 48 k-points): 15 s on 16 vCPUs (Intel Xeon).", "Our DFT code, r²SCAN single point with band energies (9 atoms, 150 k-points, bands at 4 k-points): 9 s on 4 vCPUs (Intel Xeon).", "Our DFT code, r²SCAN DFPT Γ-point phonons, permittivity and Born charges with their ground state (9 atoms, 80 k-points, further k-points of its own for the field's response): 34 s on 16 vCPUs (Intel Xeon).", "pydefect, finite-size charge corrections, 22 runs: 2 to 3 s each on 4 vCPUs, summing to 47 s.", "Its runs, timed or not, include those on the perfect crystal, and any on an element, but not those behind its hull of competing phases."]}}